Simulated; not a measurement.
{"formula": "Ag2TeS3", "space_group": "Cc", "property": "infrared spectrum", "method": {"name": "r²SCAN, from the harmonic vibrations at Γ and the Born charges", "program": "dft", "known_error": "In our tests of r²SCAN on 200 measured infrared and Raman lines of 41 crystals, half of the frequencies were within 1.6% and nine in ten within 7%, soft ones worst, but no intensity was compared with a measurement."}, "notes": ["By symmetry, the optical modes are 16A′ + 17A″, seen in both Raman and infrared spectra.", "Only a few kinds of bond are examined in naming a mode's motion, so it may also stretch others.", "The lines are at their harmonic, transverse frequencies. Stability away from Γ wasn't calculated. Intensities are areas, averaged over directions and for a mole of the formula as it's written. A relative one has the largest as 100. Brackets give the direction of the field that is absorbed. Only the main shares of the kinetic energy are given.", "The values leave out spin–orbit coupling.", "The remaining notes are on the crystal's structure and ground state.", "r²SCAN puts Cu's and Ag's filled d levels too high, so such a compound's gap is typically 0.6 to 1.1 eV too narrow, and can close."], "values": {"infrared_active_lines": 33, "strongest_line_cm-1": 304, "its_intensity_km_per_mol": 301, "total_intensity_km_per_mol": 1263, "highest_polar_longitudinal_frequency_cm-1": 367, "lines": [{"frequency_cm-1": 32, "symmetry": "A′ (⊥ b)", "relative_intensity": 1, "raman_active": true, "kinetic_energy": "Ag 84%"}, {"frequency_cm-1": 33, "symmetry": "A″ (∥ b)", "relative_intensity": 0, "raman_active": true, "kinetic_energy": "Ag 75%"}, {"frequency_cm-1": 36, "symmetry": "A″ (∥ b)", "relative_intensity": 0, "raman_active": true, "kinetic_energy": "Ag 91%"}, {"frequency_cm-1": 41, "symmetry": "A′ (⊥ b)", "relative_intensity": 0, "raman_active": true, "kinetic_energy": "Ag 88%"}, {"frequency_cm-1": 45, "symmetry": "A″ (∥ b)", "relative_intensity": 2, "raman_active": true, "kinetic_energy": "Ag 83%"}, {"frequency_cm-1": 46, "symmetry": "A′ (⊥ b)", "relative_intensity": 0, "raman_active": true, "kinetic_energy": "Ag 93%"}, {"frequency_cm-1": 53, "symmetry": "A′ (⊥ b)", "relative_intensity": 0, "raman_active": true, "kinetic_energy": "Ag 76%, S 17%"}, {"frequency_cm-1": 57, "symmetry": "A″ (∥ b)", "relative_intensity": 4, "raman_active": true, "kinetic_energy": "Ag 83%"}, {"frequency_cm-1": 61, "symmetry": "A″ (∥ b)", "relative_intensity": 0, "raman_active": true, "kinetic_energy": "Ag 58%, Te 33%"}, {"frequency_cm-1": 72, "symmetry": "A″ (∥ b)", "relative_intensity": 3, "raman_active": true, "kinetic_energy": "Ag 45%, Te 39%, S 16%"}, {"frequency_cm-1": 79, "symmetry": "A′ (⊥ b)", "relative_intensity": 4, "raman_active": true, "kinetic_energy": "Te 54%, Ag 28%, S 18%"}, {"frequency_cm-1": 87, "symmetry": "A′ (⊥ b)", "relative_intensity": 6, "raman_active": true, "kinetic_energy": "Ag 48%, Te 40%"}, {"frequency_cm-1": 99, "symmetry": "A″ (∥ b)", "relative_intensity": 0, "raman_active": true, "kinetic_energy": "Te 42%, Ag 41%, S 17%"}, {"frequency_cm-1": 101, "symmetry": "A′ (⊥ b)", "relative_intensity": 0, "raman_active": true, "kinetic_energy": "Te 43%, Ag 40%, S 18%"}, {"frequency_cm-1": 114, "symmetry": "A″ (∥ b)", "relative_intensity": 0, "raman_active": true, "kinetic_energy": "Te 55%, S 26%, Ag 19%"}, {"frequency_cm-1": 146, "symmetry": "A′ (⊥ b)", "relative_intensity": 8, "raman_active": true, "kinetic_energy": "S 85%", "motion": "stretches Ag–S"}, {"frequency_cm-1": 150, "symmetry": "A″ (∥ b)", "relative_intensity": 7, "raman_active": true, "kinetic_energy": "S 74%, Ag 20%", "motion": "stretches Ag–S"}, {"frequency_cm-1": 166, "symmetry": "A′ (⊥ b)", "relative_intensity": 33, "raman_active": true, "kinetic_energy": "S 86%", "motion": "stretches Ag–S"}, {"frequency_cm-1": 181, "symmetry": "A″ (∥ b)", "relative_intensity": 20, "raman_active": true, "kinetic_energy": "S 87%", "motion": "stretches Ag–S"}, {"frequency_cm-1": 188, "symmetry": "A′ (⊥ b)", "relative_intensity": 9, "raman_active": true, "kinetic_energy": "S 91%", "motion": "stretches Ag–S"}, {"frequency_cm-1": 190, "symmetry": "A″ (∥ b)", "relative_intensity": 6, "raman_active": true, "kinetic_energy": "S 89%", "motion": "stretches Ag–S"}, {"frequency_cm-1": 197, "symmetry": "A′ (⊥ b)", "relative_intensity": 14, "raman_active": true, "kinetic_energy": "S 87%", "motion": "stretches Ag–S"}, {"frequency_cm-1": 211, "symmetry": "A″ (∥ b)", "relative_intensity": 10, "raman_active": true, "kinetic_energy": "S 85%", "motion": "stretches Ag–S"}, {"frequency_cm-1": 223, "symmetry": "A′ (⊥ b)", "relative_intensity": 22, "raman_active": true, "kinetic_energy": "S 85%", "motion": "stretches Ag–S"}, {"frequency_cm-1": 232, "symmetry": "A″ (∥ b)", "relative_intensity": 11, "raman_active": true, "kinetic_energy": "S 91%", "motion": "stretches Ag–S"}, {"frequency_cm-1": 234, "symmetry": "A′ (⊥ b)", "relative_intensity": 8, "raman_active": true, "kinetic_energy": "S 87%", "motion": "stretches Ag–S"}, {"frequency_cm-1": 242, "symmetry": "A″ (∥ b)", "relative_intensity": 0, "raman_active": true, "kinetic_energy": "S 98%", "motion": "stretches Ag–S"}, {"frequency_cm-1": 304, "symmetry": "A′ (⊥ b)", "relative_intensity": 100, "raman_active": true, "kinetic_energy": "S 81%, Te 19%", "motion": "stretches Te–S"}, {"frequency_cm-1": 310, "symmetry": "A″ (∥ b)", "relative_intensity": 56, "raman_active": true, "kinetic_energy": "S 83%, Te 17%", "motion": "stretches Te–S"}, {"frequency_cm-1": 318, "symmetry": "A″ (∥ b)", "relative_intensity": 43, "raman_active": true, "kinetic_energy": "S 83%, Te 16%", "motion": "stretches Te–S"}, {"frequency_cm-1": 319, "symmetry": "A′ (⊥ b)", "relative_intensity": 23, "raman_active": true, "kinetic_energy": "S 83%, Te 17%", "motion": "stretches Te–S"}, {"frequency_cm-1": 353, "symmetry": "A′ (⊥ b)", "relative_intensity": 16, "raman_active": true, "kinetic_energy": "S 88%", "motion": "stretches Te–S"}, {"frequency_cm-1": 364, "symmetry": "A″ (∥ b)", "relative_intensity": 11, "raman_active": true, "kinetic_energy": "S 87%", "motion": "stretches Te–S"}]}, "structure": {"cell": {"a": 6.832, "b": 11.562, "c": 7.987, "beta": 115.79}, "sites": [["Ag", "4a", 0, 0.0499, 0], ["Ag", "4a", 0.004, 0.2808, 0.455], ["Te", "4a", 0.0149, 0.3954, 0.9857], ["S", "4a", 0.2308, 0.2287, 0.1007], ["S", "4a", 0.2598, 0.4601, 0.6801], ["S", "4a", 0.281, 0.128, 0.6375]], "relaxed_in": "r²SCAN", "starting_structure": "a measured one from the Crystallography Open Database"}, "ground_state": {"method": "r²SCAN", "program": "dft", "energy_above_hull_meV_per_atom": 0, "magnetic_order": "none"}, "notes_on_the_results": {"notes": ["The Born charges, as means over directions and each element's atoms, are 1.12 for Ag, 2.87 for Te and −1.70 for S. A line's dipole needn't follow from the mean Born charges, since their principal values run from 1.41 to 3.81 for Te and from −2.91 to −0.76 for S."]}, "run_times": {"this_property": ["r²SCAN DFPT Γ-point phonons, permittivity and Born charges with their ground state (12 atoms, 63 k-points, further k-points of its own for the field's response): 84 s on 16 vCPUs (AMD EPYC)."]}}